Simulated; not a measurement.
{"formula": "MnPdPt2", "space_group": "I4/mmm", "property": "plasma frequency and Fermi velocity", "method": {"name": "r²SCAN", "program": "The DFT code and BoltzTraP2 26.3.1", "known_error": "In our tests on 28 metals, its plasma frequencies missed the measured ones by 13% in the median and were mostly too high, most of all in the magnets Fe and FeSn, at 1.7 and 2.6 times the measured."}, "notes": ["BoltzTraP2 interpolated the bands from 2601 irreducible k-points. The sums over the Fermi surface are at 300 K, without spin–orbit coupling. The plasma frequency is Drude's, unscreened. All electrons are taken to have one mean free path λ, which isn't calculated. Correlations that make electrons heavier are left out.", "These are the figures of the magnetic order that is given, and can change much with that order.", "The remaining notes are on the crystal's structure and ground state.", "r²SCAN can give a metal moments that are too large, or that the real one lacks, and can choose the wrong order."], "caution": "The crystal's structure or ground state is in some doubt; see the notes after the results.", "values": {"plasma_frequency_eV": 4.22, "rms_fermi_velocity_1e5_m_per_s": 2.93, "resistivity_times_mean_free_path_1e-16_ohm_m2": 9.92, "lowest_plasma_frequency_eV": 3.24, "highest_plasma_frequency_eV": 4.64, "resistivity_times_mean_free_path_along_best_axis_1e-16_ohm_m2": 8.67, "resistivity_times_mean_free_path_along_worst_axis_1e-16_ohm_m2": 14.0}, "structure": {"cell": {"a": 3.895, "c": 7.882}, "sites": [["Mn", "2a", 0, 0, 0], ["Pd", "2b", 0, 0, 0.5], ["Pt", "4d", 0, 0.5, 0.25]], "relaxed_in": "r²SCAN", "starting_structure": "a calculated one from the Alexandria database"}, "ground_state": {"method": "r²SCAN", "program": "dft", "energy_above_hull_meV_per_atom": 33, "magnetic_order": "antiferromagnetic"}, "notes_on_the_results": {"notes": ["The plasma frequency is 4.64 eV in the ab plane and 3.24 along c, with a root mean square of 4.22. On their own k-mesh, these sums have 1.19 states per eV and atom at the Fermi level.", "The resistivity times λ is 8.67 × 10⁻¹⁶ Ω m² in the ab plane and 14.0 along c, with a harmonic mean of 9.92.", "The remaining notes are on the crystal's structure and ground state.", "Another structure of this formula, one from Alexandria in space group P4/mmm, lies 33 meV per atom below the crystal."]}, "run_times": {"this_property": ["r²SCAN single point with band energies, 15 runs (8 atoms, 810 k-points, spin-polarised): from 10 s (bands at 362 k-points) to 56 s (bands at 520 k-points) on 16 vCPUs, summing to 6.8 min.", "BoltzTraP2, band interpolation and Boltzmann transport, 5 runs (8 atoms, 20 bands): from 8 s (72 irreducible k-points) to 64 s (2,601 irreducible k-points) on 4 vCPUs (AMD EPYC), summing to 1.8 min.", "Together these used 1.9 vCPU-hours."]}}